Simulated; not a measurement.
{"formula": "AlN", "space_group": "F-43m", "property": "barrier to an ion's migration", "of": {"ion": "Al", "charge": 3, "mechanism": "vacancy", "path": "the easiest"}, "method": {"name": "r²SCAN in a supercell, on paths from nudged elastic bands in the learned potential PET-MAD", "program": "The DFT code, with UPET 0.3.1 and ASE 3.30 for the paths", "known_error": ""}, "notes": ["The barrier is the least energy, above the lowest form of one isolated vacancy, at which the hops that were found join into an endless path. The energy to make the vacancy, its binding to other defects, and zero-point motion are left out.", "The supercell has 54 atoms and repeats every 9.3 Å, with the crystal's lattice held. The vacancy is made by removing Al³⁺, against a uniform background charge, so no polaron goes with it. A real vacancy may take a lower charge than that.", "The potential's own figures come from structures that the learned potential PET-MAD relaxed and DFT didn't. The potential was trained on r²SCAN, and has no notion of charge.", "Within one search, any second potential only recalculates the energies, with no atom moved, and its figures aren't given here.", "The search follows a limited number of forms and hops, and can miss a lower path.", "Fixed settings of the search for hops, unless a run says otherwise: BFGS relaxes the defect's forms to 0.015 eV/Å or for 150 steps, whichever comes first. Each hop is first relaxed halfway along, in up to 5 of the roomiest ways past the atoms in between. Only hops that may bear on a barrier, and a few more, get a band, by one of those ways. Another way gets one only if its middle lies below that band's top, so a lower way can be missed. A band starts with 5 to 9 images between its ends, and has springs of 1 eV/Å² and the improved tangent. FIRE moves it to 0.3 eV/Å or for 25 steps, and then, with its top image climbing and looser limits for the others, to 0.04 eV/Å or for 80 steps. A band that passes a resting place is split there. A top image that hasn't settled is then moved on its own, by BFGS. A hop is given up if its ends relax to other places, if over 0.12 eV/Å is left on its top image, or if an atom jumps over 2.2 Å between images. In a larger cell BFGS relaxes each form and saddle to 0.01 eV/Å or for 110 steps, with a saddle kept from moving along its unstable mode, or along its band if none is found. It counts as lost there if its fastest atom's distance to one of its 4 nearest neighbours changes by over 0.3 Å. Any band still running 120 minutes into the search is stopped, and so is any relaxation at 180 minutes.", "Fixed settings of the denser bands in PET-MAD: up to 12 hops that still have no saddle, and may decide the easiest path or the barrier that was asked for, get such bands from two starts, and keep the lower. Those have 7 to 35 images between their ends, whatever number the run has set, and springs of 5 eV/Å². FIRE moves them whole for up to 250 steps, and only then do their top images climb, by BFGS. They are given up 220 minutes into the search, and in this potential the search's other two limits on time are 180 minutes longer than usual.", "Fixed settings of DFT's correction of a hop: it takes up to 10 quasi-Newton steps, which start from the potential's force constants and move no atom over 0.2 Å. They end once the next is predicted to change the energy by under 0.02 eV, or 0.06 after the last that is allowed, and that change is added. A saddle whose first forces reach 0.15 eV/Å (rms) is also tested by a step off it, if any step is left.", "The remaining notes are on the crystal's structure and ground state.", "The gap in r²SCAN is typically 20 to 30% too narrow, by our tests."], "caution": "Some of these results are doubtful; see the notes after them.", "values": {"barrier_eV": 2.31, "path_crosses_the_crystal": "in all three directions", "hops_calculated_in_DFT": [{"between": "two Al sites", "length_Å": 3.09, "direction": "along ⟨110⟩", "saddle_above_the_lowest_form_eV": 2.31}], "neighbours_of_the_moving_ion": {"at_the_limiting_saddle": "1 N at 1.75 Å, 4 more N at 2.22 Å and 2 Al at 2.56 Å", "nearest_other_atom_there": "N at 3.02 Å", "nearest_N_there_had_they_not_moved": "1.46 Å", "nearest_N_when_it_is_on_its_lattice_site": "4 at 1.89 Å"}, "by_the_learned_potential_alone": {"barrier_without_size_correction_eV": null, "energies_along_the_limiting_hop_without_size_correction_eV": [0.0, 1.15, 1.45, 1.71, 1.43, 1.13, 0.0], "limiting_hop_bows_by_Å": 0.3}}, "structure": {"cell": {"a": 4.37}, "sites": [["Al", "4a", 0, 0, 0], ["N", "4c", 0.25, 0.25, 0.25]], "relaxed_in": "r²SCAN", "starting_structure": "a calculated one from the Materials Cloud three-dimensional crystals database, as copied in the data set Massive Atomic Diversity"}, "ground_state": {"method": "r²SCAN", "program": "dft", "energy_above_hull_meV_per_atom": 24, "magnetic_order": "none"}, "notes_on_the_results": {"notes": ["The barrier isn't corrected for the strain between the defect and its periodic copies, which is often worth 0.1 eV. The potential's correction, from a cell of 324 atoms (16.1 Å), wasn't applied, since its energies shift there against each other by up to 0.42 eV, which is more than strain would explain, so the cell's size may matter more than usual. With the larger cell's energies, the potential's own barrier would go from 1.71 to 2.14 eV. No elastic band was run there, and its forms and saddles were only relaxed again, so one of them may have turned into another. By a sum over point charges, the charge's interaction with its copies makes the barrier too high by about 2.3 eV divided by the static permittivity, which wasn't calculated.", "On the potential's vacancy and saddle, r²SCAN found forces of 1.23 eV/Å (rms). Relaxing them in r²SCAN moved atoms by up to 0.56 Å. That took 2 steps for the vacancy and 4 steps for the saddle.", "Of 2 candidate hops, the potential has a finished band for 1. Those with no finished band include one of 4.37 Å along ⟨100⟩, whose roughly relaxed middle lies at 4.55 eV.", "The potential's own barrier has no value, since the top of a hop that may decide the barrier changes from 1.71 to 2.14 eV between supercells of 54 and 324 atoms. Taken as they stand, its energies give 1.71 eV in this supercell.", "The remaining notes are on the crystal's structure and ground state.", "The crystal lies 24 meV per atom above another structure of this formula, a measured one (COD 9008860) in space group P6_3mc."]}, "run_times": {"this_property": ["The learned potential PET-MAD, relaxations and nudged elastic bands for a vacancy's hops, then single points of the smaller cell in PET-OMat (53 atoms, at least 1 path, minima and saddles relaxed again with 323 atoms): 73 s on 16 vCPUs (AMD EPYC).", "The learned potential PET-MAD, finite-difference Hessian to precondition DFT's steps, 2 runs (53 atoms): 52 to 54 s each on 4 vCPUs (AMD EPYC).", "r²SCAN single point, 2 runs (53 atoms, 1 k-point, charged cell): 10 to 11 s each on 4 vCPUs (AMD EPYC).", "r²SCAN single point, 7 runs (53 atoms, 1 k-point, charged cell): 9 to 11 s each on 4 vCPUs (AMD EPYC), summing to 69 s.", "Together these used 33 vCPU-minutes."]}}